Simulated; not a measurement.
{"formula": "Na2CeUCl8", "space_group": "P2/m", "property": "orbital make-up of the electronic states", "method": {"name": "r²SCAN+U (U = 1 eV on Ce and 1 eV on uranium), with Löwdin's projections of the states", "program": "dft", "known_error": "We haven't tested it with a U on an f shell, and without a U another choice of orbitals often changes a share by 10 to 60% of itself, and typically moves a centre by 0.1 eV, or by 0.3 for an early metal's d and 0.7 for a metal's p."}, "notes": ["The DFT code projects the states on free atoms' orbitals, made orthogonal by Löwdin's method, and our own script averages over energy, so counts and shares are approximate.", "A shell's centre is the mean energy of the middle 80% of its filled states, over all its element's atoms, and its marks are the means around their 10% and 90% points. Its count includes its share of the bonds, so a formally empty shell has one too.", "The U lowers the filled states of the shell that it acts on and raises the empty ones, so these figures depend on its size.", "In reality the 5f states of U are much changed by spin–orbit coupling and by correlation, which are left out, so their figures are only a rough guide.", "The shares of the highest filled and the lowest empty state are means over any states that are degenerate with them. Those within 0.3 eV can differ, since a flatter band nearby can outweigh that state.", "The rest of the states lies in shells that aren't named, such as most elements' outer s, or in no orbital, as between the atoms. Most metals' empty p shells aren't projected on, so their neighbours' counts and shares take in part of that weight.", "The d shells of Ce and U are wide enough to take in part of the neighbours' states, so their weight in the filled states can be too high.", "These states are calculated without spin–orbit coupling, which would split Ce 4f.", "The remaining notes are on the crystal's structure and ground state.", "The ground state's moments on uranium are the spins alone, without the orbital moments that spin–orbit coupling brings. The real moments on uranium, and their order, may be quite different, or they may vanish.", "In our tests on UO₂, CeO₂ and CeF₃, the gap in r²SCAN+U was about 1 to 3 eV too narrow (against the measured gaps in Chen and Kaltsoyannis, J. Phys. Chem. C 126, 11426, 2022; Lukens et al., Chemical Science, 2023; and Itoh et al., Journal of Luminescence, 2009).", "With spin–orbit coupling a gap in r²SCAN+U is usually too narrow, so it needn't be nearer the real one than the gap without.", "r²SCAN+U can choose the wrong magnetic order, or give one to a crystal that really has none."], "caution": "The crystal's structure or ground state is in some doubt; see the notes after the results.", "values": {"filled_shells": {"Ce 5d": {"electrons_per_atom": 1.5, "centre_eV": null, "lower_mark_eV": null, "upper_mark_eV": -3.7}, "Ce 4f": {"electrons_per_atom": 1.2, "centre_eV": -1.27, "lower_mark_eV": -3.5, "upper_mark_eV": -1.0}, "U 6d": {"electrons_per_atom": 1.6, "centre_eV": null, "lower_mark_eV": null, "upper_mark_eV": -3.7}, "U 5f": {"electrons_per_atom": 3.2, "centre_eV": -0.09, "lower_mark_eV": -2.1, "upper_mark_eV": 0.0}, "Cl 3p": {"electrons_per_atom": 5.5, "centre_eV": -3.92, "lower_mark_eV": -5.0, "upper_mark_eV": -3.1}}, "shares_within_0.3_eV_of_the_valence_band_top_percent": {"U 5f": 95, "Cl 3p": 4}, "shares_within_0.3_eV_of_the_conduction_band_bottom_percent": {"Ce 4f": 97, "Cl 3p": 2, "the rest": 1}, "shares_of_the_highest_filled_state_percent": {"U 5f": 95, "Cl 3p": 4}, "shares_of_the_lowest_empty_state_percent": {"Ce 4f": 97, "U 6d": 2, "Cl 3p": 1, "the rest": 1}, "other_spins_edge_below_the_valence_band_top_eV": 2.91, "other_spins_edge_above_the_conduction_band_bottom_eV": 0.86, "top_and_bottom_have_opposite_spins": false}, "structure": {"cell": {"a": 6.378, "b": 8.593, "c": 6.534, "beta": 92.03}, "sites": [["Na", "2i", 0, 0.2513, 0], ["Ce", "1g", 0.5, 0, 0.5], ["U", "1h", 0.5, 0.5, 0.5], ["Cl", "2m", 0.2264, 0, 0.1733], ["Cl", "2n", 0.2285, 0.5, 0.1692], ["Cl", "4o", 0.276, 0.2507, 0.665]], "relaxed_in": "r²SCAN+U (U = 1 eV on Ce and 1 eV on uranium)", "starting_structure": "a calculated one from the Alexandria database"}, "ground_state": {"method": "r²SCAN+U", "program": "dft", "energy_above_hull_meV_per_atom": 66, "magnetic_order": "ferromagnetic", "kind_of_order_is_decided_in_this_method": false}, "notes_on_the_results": {"notes": ["Part of Ce 5d lies far down, among the s bands, which pull its lower mark down to −16.1 eV, and can pull its centre too, which comes out at −5.88 eV, so neither is given as a value.", "Part of U 6d lies far down, among the s bands, which pull its lower mark down to −16.2 eV, and can pull its centre too, which comes out at −6.40 eV, so neither is given as a value.", "Energies are from the valence-band top, and states are counted down to −12 eV, or −17 for Ce 5d, U 6d and Cl 3p. A shell may have gaps between its marks, so its centre is a mean and needn't be a level. Weight in a distant band can pull a mark far out, and the centre too.", "The remaining notes are on the crystal's structure and ground state.", "The magnetic order is undecided, since the lowest states are too close to rank with confidence.", "The magnetic order is in doubt, since the runs that ranked the orders may have filled the orbitals differently.", "The electrons with a U may settle in several states, and this is the lowest that a search found in this cell."]}, "run_times": {"this_property": ["r²SCAN+U single point with density of states (12 atoms, 100 k-points, 567-point k-mesh for the density of states, spin-polarised): 2.1 min on 16 vCPUs (Intel Xeon)."]}}